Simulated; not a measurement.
{"formula": "C", "space_group": "Fd-3m", "property": "relaxed structure and ground state", "method": {"name": "LAK", "program": "VASP 6.6.1", "in_general": "The crystal is relaxed with density functional theory in VASP, a plane-wave PAW code, using LAK, a meta-GGA functional, with spin. DFT starts from a learned potential's guess (PET-MAD or PET-OMat) where that lies near the starting structure, and from the starting structure too where the guess goes far. A few collinear magnetic orders are tried wherever a moment survives, and the relaxation keeps the starting symmetry unless such an order lowers it. All this is at 0 K, for perfectly ordered crystals, without zero-point energy, spin–orbit coupling, a Hubbard U or long-range dispersion forces. VASP gives the energies, forces and stresses, and our own optimiser moves the atoms and the cell, with the stress corrected for the finite cutoff."}, "values": {"volume_Å3_per_atom": 5.7, "density_g_per_cm3": 3.5, "formation_energy_eV_per_atom": 0.165, "band_gap_eV": 4.71, "least_direct_gap_eV": 6.1, "magnetic_order": "none"}, "structure": {"origin_choice": 2, "cell": {"a": 3.573}, "sites": [["C", "8a", 0.125, 0.125, 0.125]], "relaxed_in": "LAK", "starting_structure": "a measured one from the Crystallography Open Database", "before_relaxation": {"space_group": "Fd-3m", "origin_choice": 2, "cell": {"a": 3.567}, "sites": [["C", "8a", 0.125, 0.125, 0.125]]}}, "measured": ["Measured at 293 K: a = 3.567 Å (Houben et al., Journal of Applied Crystallography, 2023; COD 2300702). The relaxed volume is 0.5% larger."], "notes_on_the_results": {"notes": ["Relaxed C: space group Fd-3m, 2 atoms in the primitive cell, 5.70 Å³ per atom, 3.50 g/cm³", "Neighbours: C has 4 C at 1.55 Å.", "Formation energy: 0.165 eV per atom, from graphite (space group P6_3/mmc).", "Magnetism: no moments survive from a start with parallel spins.", "Band gap (LAK): 4.71 eV, indirect, from Γ to a point near k = (0.71, 0, 0). The least direct gap is 6.10 eV, at Γ. Here k is in the reciprocal axes of the conventional cell."]}, "run_times": {"this_calculation": ["VASP, LAK single point, 2 runs (2 atoms): 9 s (12×12×12 k-mesh) and 12 s (7×7×7 k-mesh, spin-polarised, light settings) on 4 vCPUs.", "The learned potential PET-OMat, finite-difference Hessian to precondition DFT's relaxation (2 atoms): 9 s on 4 vCPUs (AMD EPYC).", "VASP, LAK relaxation (2 atoms, 7×7×7 k-mesh, 2 steps): 15 s on 4 vCPUs (AMD EPYC).", "VASP, LAK single point with band energies (2 atoms, 9×9×9 k-mesh, bands at 160 k-points): 41 s on 4 vCPUs (AMD EPYC).", "Together these used 5.7 vCPU-minutes."]}}